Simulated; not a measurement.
{"formula": "Cr5Se8", "space_group": "C2/m", "property": "surface energy and work function", "of": {"face": "(1 0 0)", "terminations": ["Se, with Cr at 1.28 Å beneath it as cut", "Se, with Cr at 1.37 Å beneath it as cut"]}, "method": {"name": "r²SCAN on a slab", "program": "dft", "known_error": "In our r²SCAN tests on four faces of Fe and Ni, work functions were 0.25 to 1.0 eV too low, and Fe's mean surface energy matched measurement; other magnets' are untested."}, "notes": ["The slab was started in the crystal's magnetic order, and no other was tried at the face.", "The surface stress is rough: in our test on one face of a metal, it went from 0.8 to 1.9 N/m with the mesh and the thickness.", "The moments are sizes, for each element's outermost atoms, however deep those lie. Each is within a sphere whose radius is about 0.4 of its atom's shortest bond, so a change in that bond at the face changes the value by that alone.", "The cut breaks 9.2 Cr–Se (2.50 to 2.60 Å) bonds per nm², for the two new faces together.", "The slab's two sides differ, so its energy and stress are their means, and any pair of numbers is in the order of the terminations.", "The slab is bare and stoichiometric. A learned potential (PET-OMat) chose its cut and starting positions, from which r²SCAN relaxed it, with its middle held. A reconstruction may have been missed, and no other thickness was tried.", "The remaining notes are on the crystal's structure and ground state.", "Without a U, r²SCAN can turn an insulating sulfide or selenide with moments into a metal, as r²SCAN did GaV₄S₈ in our tests, though most such metals had no gap in HSE06 either.", "r²SCAN can give a metal moments that are too large, or that the real one lacks, and can choose the wrong order.", "r²SCAN's large moments on Cr made several metals' volumes over 5% too large in our tests."], "caution": "The crystal's structure or ground state is in some doubt; see the notes after the results.", "values": {"mean_surface_energy_J_per_m2": 0.56, "work_function_eV": [5.71, 5.66], "mean_tensile_surface_stress_averaged_over_directions_N_per_m": 0.3, "outer_atoms_move_out_from_slab_middle_A": [{"Se": 0.11}, {"Se": 0.0}], "moment_within_spheres_of_topmost_atoms_μB": [{"Cr": 2.94}, {"Cr": 2.63}], "their_moment_within_spheres_in_the_crystal_μB": [{"Cr": 2.87}, {"Cr": 2.9}]}, "structure": {"cell": {"a": 18.849, "b": 3.613, "c": 9.033, "beta": 104.08}, "sites": [["Cr", "2a", 0, 0, 0], ["Cr", "4i", 0.2956, 0, 0.6591], ["Cr", "4i", 0.3436, 0, 0.0245], ["Se", "4i", 0.0862, 0, 0.8221], ["Se", "4i", 0.1698, 0, 0.4964], ["Se", "4i", 0.2379, 0, 0.1569], ["Se", "4i", 0.4248, 0, 0.8437]], "relaxed_in": "r²SCAN", "starting_structure": "a calculated one from the Open Quantum Materials Database", "slab": {"atoms": 26, "thickness_A": 18.3, "surface_cell": {"a": 3.61, "b": 9.03, "gamma": 90.0}}}, "ground_state": {"method": "r²SCAN", "program": "dft", "energy_above_hull_meV_per_atom": 14, "magnetic_order": "ferromagnetic"}, "notes_on_the_results": {"notes": ["Another cut of this face gives 0.58 J/m².", "The remaining notes are on the crystal's structure and ground state.", "Another structure of this formula, one from the Materials Project in space group C2/m too but with its atoms arranged differently, lies 9 meV per atom below the crystal."]}, "run_times": {"this_property": ["The learned potential PET-OMat, first guess at the structure, which DFT may not use (13 atoms): 9 s on 4 vCPUs (AMD EPYC).", "The learned potential PET-OMat, screening and relaxations of candidate slabs, 3 runs (at most 96 atoms): from 39 s (1 face) to 4.8 min (15 faces) on 16 vCPUs, summing to 6.2 min.", "r²SCAN relaxation in a fixed cell, 4 runs (spin-polarised, cell with vacuum, 5 steps): from 1.7 min (26 atoms, 40 k-points) to 2.6 min (52 atoms, 20 k-points) on 16 vCPUs, summing to 8.4 min.", "r²SCAN single point, 8 runs (spin-polarised): from 71 s (13 atoms, 720 k-points) to 3.5 min (26 atoms, 384 k-points) on 16 vCPUs, summing to 18 min.", "Together these used 8.6 vCPU-hours.", "These runs were for 4 cuts of its faces together."]}}